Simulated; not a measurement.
{"fragment": "CH2CH2I", "formula": "C2H4I", "covered_by": "Me-amd*, 5 in the cell, or 3.1 a nm²", "abbreviations": {"Me-amd": "N,N'-dimethylacetamidinate, C4H9N2"}, "face": "Ru(0001)", "about": "Part of a network of reactions for the thermal atomic layer deposition of Ru on itself. The slab was cut from the crystal at rev-vdW-DF2's lattice (a = 2.711, c = 4.276 Å), and is 6.4 Å thick, with its lowest 50% of atoms held. In rev-vdW-DF2's tests of this slab with Cl, CO and an adatom, a finer k-mesh than the energies' moved an energy of adsorption by up to 0.01 eV (0.5%), a wider cell (where the site was the same) by 0.01 eV (0.6%), and more held layers by 0.07 eV (3.3%), where the percentages are of those energies' mean size.", "method": "Plane-wave PAW DFT in our DFT code. rev-vdW-DF2 made the structures and vibrations, from starts that learned potentials proposed, and r²SCAN+rVV10, optB88-vdW and RPBE are single points on those structures. optB88-vdW is close kin to rev-vdW-DF2, so their agreement shows little. RPBE has no dispersion, so it binds large fragments too weakly, to the slab and to each other. A star marks what is adsorbed. Energies are electronic, with no zero-point energy unless they say so. PET-MAD ran with D3 dispersion. The slab is Ru100, with its lowest 50 atoms held, in a cell of 1.59 nm² by 25 Å, with a dipole correction. Its k-mesh is 2×2 shifted for structures and 3×3 shifted for energies, which are extrapolated from a Gaussian smearing of 0.2 eV. Each energy had a search for lower electronic states. rev-vdW-DF2's also tested for a magnet, and the other methods have spin only where it found one. In a bond or a structure the slab's atoms are marked (s) and the layer's (l), and z is from the slab's highest atom under the layer alone. Atoms count as bonded within 1.22 times the sum of their covalent radii plus 0.1 Å, and hollows of different stacking aren't told apart. The layer's copies are spectators, and whatever the equation names is added to them. Every structure has that same count, which stay whole on the slab but are arranged anew, and its energy is taken against the layer alone, as its own search arranged it, which needn't be the lowest way. What is added can squeeze the spectators into the rest of a small cell, which can cost more than on a wide face at this coverage. Only a metal atom that is added, bare or in a complex, may bond to spectators, and not if one of its ligands is their like. Any other bond to one counts as another species, and so as another step. Whether such a layer would form, or last at a process's temperature, isn't tested here.", "the_layer_alone_in_rev-vdW-DF2": {"copies_by_their_bonds": {"N to 1 Ru (×2)": 3, "N to 1 Ru; N to 2 Ru": 2}}, "known_errors": ["Against 9 binding energies of H, O and small molecules on Ru, Rh and Ir, derived from measurements, the mean absolute error was 0.33 eV (29% of the mean size) in rev-vdW-DF2, 0.49 (43%) in r²SCAN+rVV10, 0.33 (29%) in optB88-vdW and 0.29 (25%) in RPBE. In rev-vdW-DF2, all of them were too strong. RPBE's error is mostly that of NH₃ and two alkanes, which it binds too weakly or not at all. In rev-vdW-DF2, 7 differences between them of over 0.2 eV (0.61 on average) were 25% off, and 100% had the right sign. So rev-vdW-DF2 missed our pass mark (0.2 eV and 25%, with differences under 50% off and 85% right in sign). Trends between faces are barely tested. No measured case had a halogen, a precursor or a large ligand, or was on Mo or a compound.", "That check is of clean faces. Among spectators only two values were checked, water's binding among O on Ru and CO's barrier to burning among O on Rh (with 0.44 of a layer, against the measured 0.5), and the mean absolute error was 0.18 eV (20% of the mean size) in rev-vdW-DF2, 0.33 (37%) in r²SCAN+rVV10, 0.18 (21%) in optB88-vdW and 0.27 (30%) in RPBE. These are too few for a pass.", "A lower arrangement may exist. A fragment that is no step's reactant has seldom had such a start.", "Of 161 random states and tops on covered faces, a search twice as long from another seed found one lower by over 0.1 eV for 29 (18%), by 1.12 eV at most, and only a higher one for 25. It found one for 1 of the 2 that had none.", "In 14 random cases with no spin in the narrower cells, VASP's r²SCAN+rVV10 gave the saddles' heights over their two ends within 0.008 eV of this program's on average (1.0% of their mean size), and 0.04 eV at worst."], "search": "The learned potential PET-MAD relaxed 69 starts, and then 32 changes to the lowest. Some were set aside, as it broke up (32 starts). Another learned potential relaxed the lowest again. DFT relaxed 4 of the proposed structures.", "outcome": "No minimum was found in which it and the layer both stay whole, with no bond between them that would count as another species. In rev-vdW-DF2 the lowest of the starts that broke gave C2H4* + I*.", "run_times": ["a search for a fragment's layers with the learned potential PET-MAD (220 atoms): 5,787 s on 16 vCPUs (AMD EPYC).", "anneals by molecular dynamics, and relaxations with a learned potential, and not DFT (175 atoms): 136 s on one shared H100.", "relaxations with a learned potential, and not DFT, 2 runs (175 to 182 atoms): 3 s each on one shared H100.", "rev-vdW-DF2 relaxation of a slab in our DFT code, 8 runs (175 to 182 atoms): 212 to 1,041 s each on 16 vCPUs (AMD EPYC, Intel Xeon).", "rev-vdW-DF2 single point on a slab in our DFT code, with a search for lower electronic states, 2 runs (175 atoms): 58 to 777 s each on 16 vCPUs (AMD EPYC).", "a search for a fragment's poses with the learned potential PET-MAD (107 atoms): 1,117 s on 16 vCPUs (AMD EPYC).", "a search for a fragment's poses among spectators with the learned potential PET-MAD (182 atoms): 2,815 s on 16 vCPUs (Intel Xeon).", "r²SCAN+rVV10 single point on a slab in our DFT code, with a search for lower electronic states (175 atoms): 311 s on 16 vCPUs (AMD EPYC).", "optB88-vdW single point on a slab in our DFT code, with a search for lower electronic states (175 atoms): 117 s on 16 vCPUs (AMD EPYC).", "RPBE single point on a slab in our DFT code, with a search for lower electronic states (175 atoms): 86 s on 16 vCPUs (AMD EPYC)."]}